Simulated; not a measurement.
{"formula": "Ca4AuBiO", "space_group": "I4mm", "property": "band gap", "method": {"name": "HSE06, without phonons or spin–orbit coupling, but for the values that name the coupling", "program": "dft", "known_error": "In our tests HSE06 closed several narrow gaps, of up to 0.3 eV, and an optical one of 0.75 eV. A zero can also be false where the real crystal has a lower symmetry."}, "notes": ["The calculation keeps the crystal's symmetry, so it could miss a gap that needs orbitals or charges to order, or atoms to pair."], "structure": {"cell": {"a": 4.644, "c": 16.215}, "sites": [["Ca", "2a", 0, 0, 0], ["Ca", "2a", 0, 0, 0.3478], ["Ca", "4b", 0, 0.5, 0.1569], ["Au", "2a", 0, 0, 0.5294], ["Bi", "2a", 0, 0, 0.7993], ["O", "2a", 0, 0, 0.1445]], "relaxed_in": "r²SCAN+rVV10", "starting_structure": "a calculated one from the Alexandria database"}, "values": {"band_gap_eV": 0.0, "band_gap_with_spin_orbit_eV": 0.0}, "ground_state": {"method": "r²SCAN+rVV10", "program": "dft", "energy_above_hull_meV_per_atom": 91, "band_gap_eV": 0.0, "band_gap_with_spin_orbit_eV": 0.0, "magnetic_order": "none"}, "notes_on_the_results": {"notes": ["When HSE06 is made self-consistent with spin–orbit coupling, there is still no gap.", "The remaining notes are on the crystal's structure and ground state.", "Spin–orbit coupling takes the ground state's density of states at the Fermi level from 0.24 to 0.30 per eV per atom."]}, "run_times": {"this_property": ["HSE06 single point with band energies (7 atoms, 147 k-points, bands at 3 k-points): 23 s on 16 vCPUs (AMD EPYC).", "r²SCAN+SOC single point with band energies (7 atoms, 147 k-points, with a search for the band edges over many further k-points): 16 s on 16 vCPUs (Intel Xeon).", "HSE06+SOC single point with band energies (7 atoms, 147 k-points, bands at 3 k-points): 6.2 min on 16 vCPUs (Intel Xeon).", "r²SCAN single point, 2 runs (7 atoms): 12 s (75 k-points) and 30 s (512 k-points) on 4 vCPUs (Intel Xeon).", "r²SCAN single point with band energies (7 atoms, 243 k-points, bands at 128 k-points): 31 s on 4 vCPUs (Intel Xeon).", "Together these used 1.9 vCPU-hours."]}}